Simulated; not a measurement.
{"material": "Si₀.₉₃₇₅Sn₀.₀₆₂₅/Si₀.₇₅Ge₀.₂₅ on Si(001)", "family": "junctions of silicon, germanium and tin", "design": {"substrate": "Si", "face": "001", "first": "Si0.9375Sn0.0625", "second": "Si0.75Ge0.25"}, "junction": "Si₀.₉₃₇₅Sn₀.₀₆₂₅/Si₀.₇₅Ge₀.₂₅ on Si(001)", "substrate": "Si", "face": "001", "method": "VASP. Each layer is strained to the substrate's lattice and relaxed in r²SCAN+rVV10. Its band edges are HSE06's, plus the shift that spin–orbit coupling gives the valence edge in r²SCAN. A superlattice of the two, relaxed in r²SCAN, lines them up. An alloy's conduction edge is the centre of its lowest unfolded valley. Its valence edge comes from the centre of its cell's three top levels, split again by the standard three-band formula, with its parents' calculated splitting under this strain and the cell's own strength of spin–orbit coupling.", "check_against_measurements": {"summary": "Against 19 measured junctions on (001), the barrier for holes missed by 0.10 eV on average, which passed narrowly. Most were measured by only one laboratory each, 17 have pure silicon as one side, and only three differ in tin, by up to 10%. The four barriers for electrons all join silicon to alloys with at most 35% germanium, so those in germanium-rich or tin alloys are unchecked, as are junctions of germanium with its tin alloys, the (110) face and the gaps.", "properties": {"barrier for holes": {"bar": "met", "least_change_taken_as_resolved": "0.2 eV"}, "barrier for electrons": {"bar": "missed, with only four measured junctions against the six needed, though those were 0.05 eV off on average", "least_change_taken_as_resolved": "0.2 eV"}}}, "limits": "The atoms are at rest and the interfaces abrupt. Each layer is taken as coherent and uniform, whether or not it could be grown so. This method's gaps are mostly too small, by up to about 0.3 eV in cubic III–V compounds, 0.5 in cubic II–VI ones and 0.9 in ZnO, so it can close a narrow gap that is really open. Against the centre of the top levels in cells of 256 atoms, in r²SCAN without spin–orbit coupling, an alloy's valence edge was mostly within 0.04 eV, but up to 0.12 too low in alloys of very unlike anions, whose highest, partly localised level lay up to 0.18 above it. The small cell also mixes the valleys, so the conduction edge can lie 0.3 eV above the cell's lowest level, and is then uncertain by about 0.1.", "definition": "A barrier is the step in energy that a carrier meets in passing from the first layer into the second, as the mean of the superlattice's two interfaces. For electrons it is the second layer's conduction edge less the first's, and for holes the first layer's valence edge less the second's.", "barriers_eV": {"HSE06": {"electrons": 0.099, "holes": -0.013}, "HSE06 with spin–orbit coupling": {"electrons": 0.099, "holes": -0.009}}, "alignment_as_calculated": "of type II, with electrons in the first layer and holes in the second, whose edges lie 0.84 eV apart, though its smaller barrier is near enough to zero for the method's error to change the type", "first_layer": {"material": "Si0.9375Sn0.0625", "cell": "one special quasirandom structure of 32 atoms", "unstrained_a_by_Vegards_law_A": 5.5, "mean_strain_in_plane_percent": -1.24, "strain_along_growth_axis_percent": 0.89, "mean_tensile_stress_in_plane_GPa": -2.2, "mean_bond_lengths_A": {"Si–Si": 2.35, "Si–Sn": 2.513}, "band_gap_eV": {"HSE06": 0.889, "HSE06 with spin–orbit coupling": 0.846}, "HSE06_valleys_above_conduction_edge_eV": {"Δ": [0.0, 0.0, 0.15], "X": [0.14, 0.12, 0.23], "L": [1.04, 1.06, 1.06, 1.04], "Γ": [2.07]}, "splitting_of_top_two_valence_bands_from_its_parents_under_this_strain_eV": 0.062, "small_cells_own_highest_level_above_the_valence_edge_eV": 0.03, "structure_before_relaxing": {"cell_A": [[7.682, 0.0, 0.0], [0.0, 7.682, 0.0], [0.0, 0.0, 11.129]], "symbols": ["Si", "Si", "Si", "Si", "Si", "Si", "Si", "Si", "Si", "Si", "Si", "Si", "Si", "Si", "Si", "Si", "Si", "Si", "Si", "Si", "Si", "Sn", "Si", "Si", "Si", "Si", "Si", "Si", "Si", "Si", "Si", "Sn"], "positions_A": [[0.0, 0.0, 0.696], [1.92, 0.0, 2.087], [1.92, 1.92, 3.478], [0.0, 1.92, 4.869], [0.0, 0.0, 6.26], [1.92, 0.0, 7.651], [1.92, 1.92, 9.043], [0.0, 1.92, 10.434], [0.0, 3.841, 0.696], [1.92, 3.841, 2.087], [1.92, 5.762, 3.478], [0.0, 5.762, 4.869], [0.0, 3.841, 6.26], [1.92, 3.841, 7.651], [1.92, 5.762, 9.043], [0.0, 5.762, 10.434], [3.841, 0.0, 0.696], [5.762, 0.0, 2.087], [5.762, 1.92, 3.478], [3.841, 1.92, 4.869], [3.841, 0.0, 6.26], [5.762, 0.0, 7.651], [5.762, 1.92, 9.043], [3.841, 1.92, 10.434], [3.841, 3.841, 0.696], [5.762, 3.841, 2.087], [5.762, 5.762, 3.478], [3.841, 5.762, 4.869], [3.841, 3.841, 6.26], [5.762, 3.841, 7.651], [5.762, 5.762, 9.043], [3.841, 5.762, 10.434]]}, "structure_after_relaxing": {"cell_A": [[7.682, 0.0, 0.0], [0.0, 7.682, 0.0], [0.0, 0.0, 11.097]], "symbols": ["Si", "Si", "Si", "Si", "Si", "Si", "Si", "Si", "Si", "Si", "Si", "Si", "Si", "Si", "Si", "Si", "Si", "Si", "Si", "Si", "Si", "Sn", "Si", "Si", "Si", "Si", "Si", "Si", "Si", "Si", "Si", "Sn"], "positions_A": [[0.002, 0.002, 0.692], [1.902, 0.019, 2.108], [1.901, 1.94, 3.468], [0.016, 1.938, 4.826], [0.109, 0.015, 6.114], [1.897, 0.024, 7.591], [1.916, 1.925, 9.017], [0.019, 1.939, 10.433], [0.024, 3.839, 0.718], [1.903, 3.825, 2.11], [1.92, 5.743, 3.444], [0.017, 5.739, 4.826], [0.002, 3.817, 6.218], [1.902, 3.822, 7.6], [1.808, 5.765, 8.906], [0.031, 5.742, 10.426], [3.842, 0.115, 0.794], [5.782, 0.019, 2.108], [5.78, 1.921, 3.492], [3.822, 1.939, 4.828], [3.726, -0.001, 6.142], [5.775, 0.021, 7.607], [5.758, 2.033, 9.127], [3.817, 1.944, 10.442], [3.826, 3.732, 0.822], [5.784, 3.824, 2.11], [5.761, 5.762, 3.468], [3.822, 5.741, 4.828], [3.839, 3.839, 6.244], [5.781, 3.81, 7.608], [5.885, 5.638, 9.017], [3.82, 5.748, 10.427]]}}, "second_layer": {"material": "Si0.75Ge0.25", "cell": "one special quasirandom structure of 32 atoms", "unstrained_a_by_Vegards_law_A": 5.486, "mean_strain_in_plane_percent": -0.98, "strain_along_growth_axis_percent": 0.56, "mean_tensile_stress_in_plane_GPa": -1.6, "mean_bond_lengths_A": {"Ge–Ge": 2.42, "Si–Ge": 2.38, "Si–Si": 2.348}, "band_gap_eV": {"HSE06": 0.975, "HSE06 with spin–orbit coupling": 0.935}, "HSE06_valleys_above_conduction_edge_eV": {"Δ": [0.0, 0.0, 0.12], "X": [0.1, 0.12, 0.21], "L": [0.86, 0.87, 0.86, 0.87], "Γ": [2.13]}, "splitting_of_top_two_valence_bands_from_its_parents_under_this_strain_eV": 0.054, "small_cells_own_highest_level_above_the_valence_edge_eV": -0.001, "structure_before_relaxing": {"cell_A": [[7.682, 0.0, 0.0], [0.0, 7.682, 0.0], [0.0, 0.0, 11.074]], "symbols": ["Si", "Si", "Si", "Ge", "Ge", "Si", "Si", "Si", "Si", "Si", "Si", "Si", "Ge", "Si", "Ge", "Si", "Si", "Si", "Si", "Si", "Ge", "Si", "Si", "Si", "Si", "Ge", "Ge", "Si", "Si", "Ge", "Si", "Si"], "positions_A": [[0.0, 0.0, 0.692], [1.92, 0.0, 2.076], [1.92, 1.92, 3.461], [0.0, 1.92, 4.845], [0.0, 0.0, 6.229], [1.92, 0.0, 7.614], [1.92, 1.92, 8.998], [0.0, 1.92, 10.382], [0.0, 3.841, 0.692], [1.92, 3.841, 2.076], [1.92, 5.762, 3.461], [0.0, 5.762, 4.845], [0.0, 3.841, 6.229], [1.92, 3.841, 7.614], [1.92, 5.762, 8.998], [0.0, 5.762, 10.382], [3.841, 0.0, 0.692], [5.762, 0.0, 2.076], [5.762, 1.92, 3.461], [3.841, 1.92, 4.845], [3.841, 0.0, 6.229], [5.762, 0.0, 7.614], [5.762, 1.92, 8.998], [3.841, 1.92, 10.382], [3.841, 3.841, 0.692], [5.762, 3.841, 2.076], [5.762, 5.762, 3.461], [3.841, 5.762, 4.845], [3.841, 3.841, 6.229], [5.762, 3.841, 7.614], [5.762, 5.762, 8.998], [3.841, 5.762, 10.382]]}, "structure_after_relaxing": {"cell_A": [[7.682, 0.0, 0.0], [0.0, 7.682, 0.0], [0.0, 0.0, 11.033]], "symbols": ["Si", "Si", "Si", "Ge", "Ge", "Si", "Si", "Si", "Si", "Si", "Si", "Si", "Ge", "Si", "Ge", "Si", "Si", "Si", "Si", "Si", "Ge", "Si", "Si", "Si", "Si", "Ge", "Ge", "Si", "Si", "Ge", "Si", "Si"], "positions_A": [[0.004, 0.008, 0.696], [1.928, -0.003, 2.059], [1.948, 1.92, 3.406], [0.002, 1.912, 4.779], [0.003, -0.018, 6.235], [1.925, 0.024, 7.614], [1.925, 1.92, 8.973], [0.011, 1.918, 10.343], [0.024, 3.835, 0.669], [1.924, 3.845, 2.053], [1.925, 5.763, 3.429], [0.031, 5.769, 4.81], [0.024, 3.858, 6.206], [1.948, 3.817, 7.593], [1.928, 5.762, 8.978], [-0.015, 5.765, 10.369], [3.837, 0.003, 0.69], [5.754, 0.023, 2.045], [5.732, 1.9, 3.431], [3.836, 1.936, 4.802], [3.838, 0.006, 6.212], [5.757, -0.003, 7.631], [5.759, 1.901, 8.999], [3.832, 1.914, 10.348], [3.818, 3.839, 0.665], [5.759, 3.816, 2.037], [5.758, 5.783, 3.456], [3.81, 5.745, 4.829], [3.817, 3.833, 6.185], [5.732, 3.844, 7.61], [5.755, 5.782, 9.005], [3.857, 5.769, 10.373]]}}, "superlattice_before_relaxing": {"cell_A": [[7.682, 0.0, 0.0], [0.0, 7.682, 0.0], [0.0, 0.0, 33.196]], "symbols": ["Si", "Si", "Si", "Si", "Si", "Si", "Si", "Si", "Si", "Si", "Si", "Si", "Si", "Si", "Si", "Si", "Si", "Si", "Si", "Si", "Si", "Sn", "Si", "Si", "Si", "Si", "Si", "Si", "Si", "Si", "Si", "Sn", "Si", "Si", "Si", "Si", "Si", "Si", "Si", "Si", "Si", "Si", "Si", "Si", "Si", "Si", "Si", "Si", "Si", "Si", "Si", "Ge", "Ge", "Si", "Si", "Si", "Si", "Si", "Si", "Si", "Ge", "Si", "Ge", "Si", "Si", "Si", "Si", "Si", "Ge", "Si", "Si", "Si", "Si", "Ge", "Ge", "Si", "Si", "Ge", "Si", "Si", "Si", "Si", "Si", "Ge", "Si", "Si", "Si", "Si", "Si", "Si", "Si", "Si", "Si", "Ge", "Ge", "Si"], "positions_A": [[0.002, 0.002, 0.692], [1.902, 0.019, 2.108], [1.901, 1.94, 3.468], [0.016, 1.938, 4.826], [0.109, 0.015, 6.114], [1.897, 0.024, 7.591], [1.916, 1.925, 9.017], [0.019, 1.939, 10.433], [0.024, 3.839, 0.718], [1.903, 3.825, 2.11], [1.92, 5.743, 3.444], [0.017, 5.739, 4.826], [0.002, 3.817, 6.218], [1.902, 3.822, 7.6], [1.808, 5.765, 8.906], [0.031, 5.742, 10.426], [3.842, 0.115, 0.794], [5.782, 0.019, 2.108], [5.78, 1.921, 3.492], [3.822, 1.939, 4.828], [3.726, 7.681, 6.142], [5.775, 0.021, 7.607], [5.758, 2.033, 9.127], [3.817, 1.944, 10.442], [3.826, 3.732, 0.822], [5.784, 3.824, 2.11], [5.761, 5.762, 3.468], [3.822, 5.741, 4.828], [3.839, 3.839, 6.244], [5.781, 3.81, 7.608], [5.885, 5.638, 9.017], [3.82, 5.748, 10.427], [0.002, 0.002, 11.789], [1.902, 0.019, 13.205], [1.901, 1.94, 14.565], [0.016, 1.938, 15.923], [0.024, 3.839, 11.815], [1.903, 3.825, 13.208], [1.92, 5.743, 14.541], [0.017, 5.739, 15.924], [3.842, 0.115, 11.892], [5.782, 0.019, 13.205], [5.78, 1.921, 14.59], [3.822, 1.939, 15.925], [3.826, 3.732, 11.92], [5.784, 3.824, 13.207], [5.761, 5.762, 14.565], [3.822, 5.741, 15.926], [0.004, 0.008, 17.342], [1.928, 7.679, 18.705], [1.948, 1.92, 20.053], [0.002, 1.912, 21.426], [0.003, 7.664, 22.881], [1.925, 0.024, 24.26], [1.925, 1.92, 25.619], [0.011, 1.918, 26.989], [0.024, 3.835, 17.316], [1.924, 3.845, 18.699], [1.925, 5.763, 20.075], [0.031, 5.769, 21.456], [0.024, 3.858, 22.852], [1.948, 3.817, 24.239], [1.928, 5.762, 25.624], [7.667, 5.765, 27.015], [3.837, 0.003, 17.336], [5.754, 0.023, 18.691], [5.732, 1.9, 20.077], [3.836, 1.936, 21.448], [3.838, 0.006, 22.859], [5.757, 7.679, 24.277], [5.759, 1.901, 25.645], [3.832, 1.914, 26.994], [3.818, 3.839, 17.311], [5.759, 3.816, 18.683], [5.758, 5.783, 20.102], [3.81, 5.745, 21.475], [3.817, 3.833, 22.831], [5.732, 3.844, 24.256], [5.755, 5.782, 25.652], [3.857, 5.769, 27.019], [0.004, 0.008, 28.375], [1.928, 7.679, 29.738], [1.948, 1.92, 31.086], [0.002, 1.912, 32.459], [0.024, 3.835, 28.349], [1.924, 3.845, 29.732], [1.925, 5.763, 31.108], [0.031, 5.769, 32.489], [3.837, 0.003, 28.369], [5.754, 0.023, 29.724], [5.732, 1.9, 31.11], [3.836, 1.936, 32.481], [3.818, 3.839, 28.344], [5.759, 3.816, 29.716], [5.758, 5.783, 31.135], [3.81, 5.745, 32.508]]}, "superlattice_after_relaxing": {"cell_A": [[7.682, 0.0, 0.0], [0.0, 7.682, 0.0], [0.0, 0.0, 33.196]], "symbols": ["Si", "Si", "Si", "Si", "Si", "Si", "Si", "Si", "Si", "Si", "Si", "Si", "Si", "Si", "Si", "Si", "Si", "Si", "Si", "Si", "Si", "Sn", "Si", "Si", "Si", "Si", "Si", "Si", "Si", "Si", "Si", "Sn", "Si", "Si", "Si", "Si", "Si", "Si", "Si", "Si", "Si", "Si", "Si", "Si", "Si", "Si", "Si", "Si", "Si", "Si", "Si", "Ge", "Ge", "Si", "Si", "Si", "Si", "Si", "Si", "Si", "Ge", "Si", "Ge", "Si", "Si", "Si", "Si", "Si", "Ge", "Si", "Si", "Si", "Si", "Ge", "Ge", "Si", "Si", "Ge", "Si", "Si", "Si", "Si", "Si", "Ge", "Si", "Si", "Si", "Si", "Si", "Si", "Si", "Si", "Si", "Ge", "Ge", "Si"], "positions_A": [[0.01, -0.024, 0.747], [1.931, -0.007, 2.103], [1.934, 1.954, 3.408], [0.018, 1.944, 4.752], [0.109, 0.029, 6.076], [1.89, 0.029, 7.574], [1.915, 1.926, 9.009], [0.023, 1.945, 10.429], [-0.01, 3.863, 0.716], [1.931, 3.845, 2.031], [1.927, 5.724, 3.433], [0.019, 5.733, 4.812], [0.001, 3.803, 6.189], [1.896, 3.816, 7.585], [1.805, 5.764, 8.89], [0.034, 5.737, 10.419], [3.83, -0.005, 0.712], [5.75, -0.012, 2.086], [5.746, 1.921, 3.439], [3.82, 1.944, 4.815], [3.722, 7.684, 6.131], [5.78, 0.026, 7.594], [5.759, 2.038, 9.126], [3.813, 1.952, 10.442], [3.849, 3.842, 0.679], [5.749, 3.85, 2.08], [5.751, 5.758, 3.472], [3.818, 5.734, 4.831], [3.84, 3.834, 6.241], [5.786, 3.804, 7.595], [5.888, 5.634, 9.007], [3.817, 5.742, 10.423], [0.001, 0.003, 11.773], [1.897, 0.023, 13.187], [1.888, 1.9, 14.603], [0.005, 1.909, 15.99], [0.037, 3.839, 11.825], [1.894, 3.821, 13.263], [1.916, 5.784, 14.56], [0.001, 5.776, 15.936], [3.845, 0.119, 11.885], [5.79, 0.026, 13.197], [5.797, 1.921, 14.598], [3.838, 1.912, 15.924], [3.812, 3.731, 11.942], [5.791, 3.82, 13.205], [5.769, 5.766, 14.548], [3.842, 5.773, 15.912], [-0.002, -0.009, 17.343], [1.938, 7.673, 18.685], [1.953, 1.92, 20.033], [0.001, 1.913, 21.408], [0.003, 7.667, 22.881], [1.925, 0.027, 24.27], [1.925, 1.922, 25.635], [0.012, 1.92, 27.009], [0.031, 3.853, 17.301], [1.932, 3.852, 18.682], [1.933, 5.764, 20.069], [0.033, 5.77, 21.45], [0.026, 3.857, 22.851], [1.949, 3.814, 24.247], [1.928, 5.76, 25.638], [7.667, 5.763, 27.036], [3.844, -0.004, 17.297], [5.745, 0.011, 18.681], [5.728, 1.905, 20.052], [3.838, 1.938, 21.44], [3.839, 0.01, 22.863], [5.758, 7.681, 24.29], [5.758, 1.901, 25.664], [3.83, 1.914, 27.018], [3.812, 3.848, 17.267], [5.752, 3.83, 18.655], [5.751, 5.781, 20.102], [3.809, 5.744, 21.483], [3.817, 3.83, 22.836], [5.732, 3.843, 24.267], [5.754, 5.782, 25.67], [3.856, 5.769, 27.045], [0.008, 0.009, 28.392], [1.92, 7.68, 29.775], [1.941, 1.92, 31.133], [0.001, 1.91, 32.534], [0.024, 3.833, 28.379], [1.922, 3.843, 29.77], [1.917, 5.762, 31.149], [0.024, 5.77, 32.548], [3.832, 0.005, 28.401], [5.762, 0.028, 29.743], [5.739, 1.888, 31.153], [3.838, 1.909, 32.524], [3.817, 3.837, 28.377], [5.76, 3.812, 29.757], [5.765, 5.796, 31.161], [3.817, 5.77, 32.533]]}, "run_times": ["r²SCAN+rVV10 relaxation of a strained layer in VASP, 2 runs (32 atoms): 824 to 1,002 s each on 16 vCPUs (Intel Xeon).", "r²SCAN and HSE06 levels of a strained layer in VASP, 2 runs (32 atoms): 352 to 1,385 s each on 16 vCPUs (AMD EPYC, Intel Xeon).", "r²SCAN levels of a strained layer, without and with spin–orbit coupling, in VASP, 2 runs (32 atoms): 290 to 451 s each on 16 vCPUs (Intel Xeon).", "r²SCAN relaxation of the superlattice in VASP (96 atoms): 950 s on 60 vCPUs (AMD EPYC)."]}